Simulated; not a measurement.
{"formula": "C8H12F6N4O6S2Zn", "space_group": "P-1", "property": "spin–orbit splittings at the band edges", "method": {"name": "r²SCAN with spin–orbit coupling", "program": "dft", "known_error": "In our tests on 11 semiconductors with no atom heavier than tellurium, r²SCAN's split-off energies were typically 5% under the measured ones (in Carrier and Wei, arXiv:cond-mat/0403409), while its gaps are usually too narrow, and its spin splittings have had only one test against measurement (Sakano et al., arXiv:1205.3005)."}, "notes": ["The bands, and so the gap, were made self-consistent with spin–orbit coupling, with no atom moved.", "The crystal has an inversion, which with time reversal keeps every level twofold, so no band's spins are split.", "Coordinates of k are in the reciprocal axes of the conventional cell.", "The remaining notes are on the crystal's structure and ground state.", "The gap in r²SCAN+rVV10 is typically 20 to 30% too narrow, by our tests."], "values": {"r²SCAN_gap_without_the_coupling_eV": 5.09, "r²SCAN_gap_with_the_coupling_eV": 5.09, "valence_top_at": "zone-boundary point k = (0.5, 0, 0)", "conduction_bottom_at": "near k = (0.33, 0.33, −0.17)", "valence_spin_splitting_meV": 0, "valence_spin_splitting_coefficient_α_eV_Å": 0, "conduction_spin_splitting_meV": 0, "conduction_spin_splitting_coefficient_α_eV_Å": 0}, "structure": {"cell": {"a": 8.858, "b": 9.444, "c": 10.951, "alpha": 97.14, "beta": 111.55, "gamma": 96.44}, "sites": [["Zn", "1a", 0, 0, 0], ["Zn", "1c", 0, 0.5, 0], ["C", "2i", 0.0279, 0.2896, 0.6338], ["C", "2i", 0.1027, 0.128, 0.7906], ["C", "2i", 0.196, 0.0982, 0.6109], ["C", "2i", 0.2447, 0.3931, 0.369], ["C", "2i", 0.3315, 0.3921, 0.0568], ["C", "2i", 0.3522, 0.8925, 0.3259], ["C", "2i", 0.3846, 0.5348, 0.8003], ["C", "2i", 0.4924, 0.2042, 0.1176], ["O", "2i", 0.0192, 0.608, 0.8407], ["O", "2i", 0.0336, 0.7812, 0.696], ["O", "2i", 0.1265, 0.1855, 0.1631], ["O", "2i", 0.149, 0.6846, 0.1467], ["O", "2i", 0.2197, 0.9067, 0.071], ["O", "2i", 0.4237, 0.7495, 0.1413], ["N", "2i", 0.0982, 0.0923, 0.8873], ["N", "2i", 0.1096, 0.1703, 0.6848], ["N", "2i", 0.2047, 0.4272, 0.0044], ["N", "2i", 0.4751, 0.3557, 0.1094], ["H", "2i", 0.0085, 0.6542, 0.2915], ["H", "2i", 0.0795, 0.7527, 0.4582], ["H", "2i", 0.1136, 0.3642, 0.6118], ["H", "2i", 0.1193, 0.0808, 0.5047], ["H", "2i", 0.2184, 0.995, 0.6424], ["H", "2i", 0.3125, 0.1668, 0.6301], ["H", "2i", 0.2767, 0.5542, 0.821], ["H", "2i", 0.3633, 0.5445, 0.6971], ["H", "2i", 0.3844, 0.1329, 0.0435], ["H", "2i", 0.4108, 0.4274, 0.8169], ["H", "2i", 0.398, 0.8147, 0.9007], ["H", "2i", 0.4944, 0.8153, 0.783], ["S", "2i", 0.058, 0.2837, 0.2344], ["S", "2i", 0.2795, 0.7972, 0.1515], ["F", "2i", 0.2014, 0.4912, 0.4438], ["F", "2i", 0.2338, 0.9496, 0.3521], ["F", "2i", 0.3302, 0.3086, 0.4479], ["F", "2i", 0.3433, 0.4637, 0.3209], ["F", "2i", 0.4041, 0.7991, 0.408], ["F", "2i", 0.4774, 1, 0.3515]], "relaxed_in": "r²SCAN+rVV10", "starting_structure": "a measured one from the Crystallography Open Database"}, "ground_state": {"method": "r²SCAN+rVV10", "program": "dft", "energy_above_hull_meV_per_atom": 325, "magnetic_order": "none"}, "notes_on_the_results": {"notes": ["Without the coupling, neither edge is a threefold level that lies clear of the other bands, so no split-off energy is given.", "The remaining notes are on the crystal's structure and ground state.", "Its volume ends 6% smaller than in the measured structure from which it began. The calculation leaves out thermal and zero-point expansion."]}, "run_times": {"this_property": ["r²SCAN single point, 2 runs (78 atoms): 11 s (18 k-points) and 28 s (48 k-points) on 16 vCPUs (AMD EPYC).", "r²SCAN single point with band energies, 2 runs (78 atoms, 18 k-points): 28 s (bands at 69 k-points) and 46 s (bands at 70 k-points) on 16 vCPUs (AMD EPYC).", "r²SCAN+SOC single point with band energies (78 atoms, 18 k-points, with a search for the band edges over many further k-points): 62 s on 16 vCPUs (AMD EPYC).", "Together these used 47 vCPU-minutes."]}}